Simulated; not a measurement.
{"formula": "YScO3", "space_group": "P6_3cm", "property": "Seebeck coefficient against doping and temperature", "of": {"carriers": "electrons"}, "method": {"name": "Boltzmann equation at a constant relaxation time, on r²SCAN's bands with spin–orbit coupling", "program": "The DFT code and BoltzTraP2 26.3.1", "known_error": "In our only tests with gaps over 1 eV in r²SCAN, on three oxides and TiCoSb, whose gaps reach 2.2 eV, it fell short of all 14 measured coefficients, typically by a third. Our checks add no k-points between the lines that a note describes, so a value can occasionally be off by several times what they show, above all where many bands cross near an edge, as in a supercell."}, "notes": ["Each mass is that of one parabolic band with as many electrons and the same conductivity or Seebeck coefficient.", "While one sign of carrier conducts, the coefficient depends on how the relaxation time changes with energy, and not on its length. The second set of values has scattering in proportion to the density of states, which in doped crystals missed measurements by more, nearly always falling short, and sometimes had the wrong sign.", "The highest power factor is sought among the dopings of 10¹⁷ to 10²¹ per cm³ that give the coefficient the carriers' own sign, and leave the Fermi level within 0.5 eV of the gap.", "Doping only moves the Fermi level in the static crystal's bands, which is crude at 10²¹ per cm³. Phonon drag and polarons are left out, and whether the crystal can be so doped or so heated isn't calculated.", "The remaining notes are on the crystal's structure and ground state.", "The gap in r²SCAN is typically 20 to 30% too narrow, by our tests."], "caution": "Some of these results are doubtful; see the notes after them.", "values": {"net_doping_per_cm3": [1e+18, 1e+19, 1e+20, 1e+21], "seebeck_coefficient_microvolt_per_K": {"300 K": [-637, -438, -241, -64], "600 K": [-699, -501, -303, -111], "900 K": [-735, -536, -338, -143]}, "seebeck_coefficient_with_scattering_by_density_of_states_microvolt_per_K": {"300 K": [-623, -425, -231, -61], "600 K": [-692, -494, -296, -106], "900 K": [-728, -529, -331, -135]}, "seebeck_coefficient_by_axis_microvolt_per_K": {"a": {"300 K": [-637, -438, -241, -64], "600 K": [-699, -501, -303, -111], "900 K": [-735, -536, -338, -143]}, "c": {"300 K": [-576, -378, -191, -38], "600 K": [-657, -459, -263, -83], "900 K": [-699, -500, -303, -116]}}, "conductivity_over_relaxation_time_1e18_per_ohm_m_s": {"300 K": [0.028, 0.28, 2.8, 28], "600 K": [0.028, 0.28, 2.8, 27], "900 K": [0.027, 0.27, 2.7, 27]}, "conductivity_over_relaxation_time_by_axis_1e18_per_ohm_m_s": {"a": {"300 K": [0.043, 0.43, 4.3, 41], "600 K": [0.042, 0.42, 4.2, 41], "900 K": [0.041, 0.41, 4.1, 40]}, "c": {"300 K": [4.7e-05, 0.00046, 0.004, 0.024], "600 K": [3.1e-05, 0.00031, 0.0029, 0.021], "900 K": [2.5e-05, 0.00025, 0.0025, 0.02]}}, "fermi_level_above_the_conduction_band_bottom_eV": {"300 K": [-0.13, -0.07, 0.0, 0.12], "600 K": [-0.31, -0.19, -0.06, 0.11], "900 K": [-0.5, -0.32, -0.13, 0.1]}, "conductivity_mass_in_electron_masses": {"300 K": [0.99, 0.99, 0.99, 1.0], "600 K": [1.0, 1.0, 1.0, 1.0], "900 K": [1.0, 1.0, 1.0, 1.1]}, "seebeck_mass_in_electron_masses": {"300 K": [3.0, 3.0, 2.9, 2.2], "600 K": [2.5, 2.5, 2.4, 2.0], "900 K": [2.2, 2.2, 2.1, 1.9]}, "highest_power_factor_over_relaxation_time_1e10_W_per_m_K2_s": {"300 K": 19, "600 K": 38, "900 K": 56}, "doping_at_that_power_factor_per_cm3": {"300 K": 2e+20, "600 K": 5e+20, "900 K": 7e+20}, "seebeck_coefficient_at_that_power_factor_microvolt_per_K": {"300 K": -167, "600 K": -166, "900 K": -171}, "gap_of_these_bands_eV": 3.67}, "structure": {"cell": {"a": 6.168, "c": 12.178}, "sites": [["Y", "2a", 0, 0, 0], ["Y", "4b", "1/3", "2/3", 0.0382], ["Sc", "6c", 0.3337, 0, 0.2726], ["O", "2a", 0, 0, 0.2979], ["O", "4b", "1/3", "2/3", 0.2532], ["O", "6c", 0.3081, 0, 0.105], ["O", "6c", 0.3588, 0, 0.4392]], "relaxed_in": "r²SCAN", "starting_structure": "a calculated one from the Materials Project"}, "ground_state": {"method": "r²SCAN", "program": "dft", "energy_above_hull_meV_per_atom": 24, "magnetic_order": "none"}, "notes_on_the_results": {"notes": ["The bands have a gap of 3.67 eV, against a gap of 3.68 eV without spin–orbit coupling.", "The sums count the calculated bands' states within 1.2 eV of the band edges, with BoltzTraP2's limit on the Fermi function's argument (fd._FD_XMAX) set to 60. For the second set, our script finds the mean squared velocity at each energy in bins of 0.005 meV, on up to eight randomly shifted k-meshes.", "BoltzTraP2 interpolated the bands from 84 k-points that symmetry leaves distinct, and misses further points near the edges by about 3 meV. The crystal's lattice planes lie up to 12.2 Å apart, so each k-point near a band edge was put on a line of 12 across the zone, at right angles to those planes. As a check, the sums were repeated with lines of half as many, and with a Fourier series that is smoother from one line to the next, each time with other random shifts. That changes the given tables of Seebeck coefficients and conductivities by 2% or less, with a coefficient's size taken as at least 86 μV/K and at most 500.", "The values without an axis are for grains of all orientations side by side. It can conduct under 5% as well along c as it does at best, so the coefficient there is of little use.", "The remaining notes are on the crystal's structure and ground state.", "Another structure of this formula, one from the Materials Project in space group Pnma, lies 9 meV per atom below the crystal."]}, "run_times": {"this_property": ["r²SCAN+SOC single point with band energies, 2 runs (30 atoms, 32 k-points): 38 s (bands at 14 k-points) and 67 s (bands at 47 k-points) on 16 vCPUs (AMD EPYC).", "r²SCAN+SOC single point with band energies (30 atoms, 32 k-points, bands at 53 k-points): 2.0 min on 16 vCPUs (Intel Xeon).", "BoltzTraP2, band interpolation and Boltzmann transport, 3 runs (30 atoms, 52 bands): from 28 s to 32 s (both of those: 84 irreducible k-points) on 4 vCPUs (AMD EPYC), summing to 89 s.", "Together these used 66 vCPU-minutes."]}}